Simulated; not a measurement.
{"formula": "MnCo2Ga4", "space_group": "P4/mmm", "property": "dilute substitutional solute", "of": {"solute": "Si"}, "method": {"name": "r²SCAN supercell, relaxed in a fixed cell and corrected for its strain", "program": "dft", "known_error": "In pure non-magnetic metals, plain r²SCAN missed 22 measured heats of solution by 0.13 eV on average and up to 0.5, 32 changes of volume by 0.6 Å³ and up to 3.8, with transition metals' the worst, and 18 bindings with a vacancy by 0.07 eV and up to 0.2, and all three heats at saturation were 0.3 to 0.7 eV too high; no compound was checked; no magnet was checked in this functional."}, "notes": ["One atom of Si took the place of one of Ga or Co or Mn in an antiferromagnetic supercell of 56 atoms that repeats every 10.0 Å, and the atoms were relaxed in the fixed cell. Each of four unlike sites was calculated.", "An element's sites are numbered in the order in which the structure lists them.", "The remaining notes are on the crystal's structure and ground state.", "r²SCAN puts the magnetic metals Cr, Fe and Co too low in energy beside many of their compounds, so one that has been made can seem unstable, most of all where that element is among its competing phases.", "r²SCAN can give a metal moments that are too large, or that the real one lacks, and can choose the wrong order."], "caution": "Some of these results are doubtful; see the notes after them.", "structure": {"cell": {"a": 4.041, "c": 5.855}, "sites": [["Mn", "1a", 0, 0, 0], ["Co", "1b", 0, 0, 0.5], ["Co", "1c", 0.5, 0.5, 0], ["Ga", "4i", 0, 0.5, 0.2703]], "relaxed_in": "r²SCAN", "starting_structure": "a calculated one from the Alexandria database"}, "values": {"replaces": "Ga", "heat_of_solution_from_its_element_eV": -0.27, "chemical_potential_of_the_replaced_atom_for_that_heat_from_its_element_eV": -0.15, "heat_of_solution_at_saturation_eV": 0.75, "change_of_volume_Å3_per_solute_atom": -3.8}, "ground_state": {"method": "r²SCAN", "program": "dft", "energy_above_hull_meV_per_atom": 31, "magnetic_order": "antiferromagnetic", "kind_of_order_is_decided_in_this_method": false}, "notes_on_the_results": {"notes": ["Its heat of solution on Ga is −0.27 eV, counted from Si (space group Fd-3m), so dissolving it gives off heat. By these energies the host lies above a mixture of other phases, and so can't grow in equilibrium. The conditions that those would set stand in for its growth, with a chemical potential, counted from the element at 0 K, of −0.15 eV for Ga. The heat would be 0.26 eV on Co2, 1.76 eV on Co1 and 1.92 eV on Mn. At saturation the heat on Ga is 0.75 eV, with chemical potentials, counted from the elements at 0 K, of −1.01 eV for Si and −0.15 eV for Ga, in equilibrium with solid CoGa₂ (structure by analogy), solid MnGa from the Materials Project, solid Mn₂CoGa from our own calculations and solid Co₂MnSi from the Materials Project. That heat depends on how stable solid CoGa₂ and solid Mn₂CoGa really are, for which only a predicted structure was used. The higher the heat at saturation, the less dissolves. The host lies 31 meV per atom above its competing phases of other formulas, and is taken as level with them for the chemical potentials, which is a convention: setting them by the host and some of those phases could move a heat by many times that much.", "With the Si on Ga, relaxing moves the nearest atoms: 4 Co by 0.10 Å inwards; 2 Mn by 0.01 Å inwards; 5 Ga by 0.01 Å outwards. The Si ends 0.06 Å off the site, and as nearest neighbours has 4 Co at 2.36 to 2.42 Å, 2 Mn at 2.52 Å and 5 Ga at 2.75 to 2.92 Å. By the cell's stress and the host's bulk modulus, each atom of Si would shrink the crystal by 3.8 Å³, or 28% of a mean atom's volume. The Si has next to no moment.", "On Co2 the Si would change the volume by +6.5 Å³, and has 4 Mn at 2.56 to 2.72 Å and 8 Ga at 2.79 Å. On Co1 it would change the volume by +8.3 Å³, and has 8 Ga at 2.51 Å and 2 Mn at 2.86 Å.", "With the Si on Mn, a check fails. It changes the moments of atoms over 5.6 Å away by up to 0.4 μB, so the supercell has left the crystal's magnetic state. That bears only on a much dearer site's figure.", "No site between the atoms was calculated. Each cell was relaxed again after the Si had been pushed 0.3 Å off its place, so that no symmetry could hold it. That lowered the cell's energy by 0.14 eV for the lone Si on Mn, and the results above are for that form. A lower form may still have been missed. Zero-point motion and the entropy of vibrations are left out.", "The remaining notes are on the crystal's structure and ground state.", "The magnetic order is undecided, since the lowest states are too close to rank with confidence.", "In its magnetic order, a distortion strains the crystal by up to 1.6%, which is averaged out in the structure that is given."]}, "run_times": {"this_property": ["Choice of a supercell: 1 s on 16 vCPUs (AMD EPYC).", "r²SCAN single point, 8 runs (spin-polarised): from 36 s (14 atoms, 768 k-points) to 25 min (56 atoms, 192 k-points) on 16 vCPUs (Intel Xeon), summing to 52 min.", "r²SCAN relaxation in a fixed cell, 13 runs (56 atoms, 3×3×3 k-mesh, spin-polarised): from 53 s (5 steps) to 7.5 min (6 steps) on 16 vCPUs, summing to 43 min.", "Together these used 25 vCPU-hours.", "Its runs, timed or not, include those on the perfect crystal, but not any shared ones behind its elements' energies and its competing phases."]}}